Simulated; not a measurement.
{"formula": "NiI2", "space_group": "R-3m", "property": "relaxed structure and ground state", "method": {"name": "PBE+D3", "program": "dft", "in_general": "The crystal is relaxed with density functional theory in a plane-wave PAW code, using PBE+D3, with spin. That is PBE, a GGA functional, with the D3(BJ) correction for dispersion forces. DFT starts from a learned potential's guess (PET-MAD or PET-OMat) where that lies near the starting structure, and from the starting structure too where the guess goes far. A few collinear magnetic orders are tried wherever a moment survives, and the relaxation keeps the starting symmetry unless such an order lowers it. All this is at 0 K, for perfectly ordered crystals, without zero-point energy, spin–orbit coupling or a Hubbard U.", "caveats": ["Spin–orbit coupling, which is left out, may narrow or close this gap. In our tests on 207 iodides, pooled over methods from PBE and r²SCAN to hybrids and G₀W₀, it took 0.2 eV off the gap in the median, and up to 0.5."]}, "caution": "Some of these results are doubtful; see the notes after them.", "values": {"volume_Å3_per_atom": 27.57, "density_g_per_cm3": 6.27, "formation_energy_eV_per_atom": -0.127, "band_gap_eV": 0.27, "least_direct_gap_eV": 0.59, "magnetic_order": "antiferromagnetic", "net_spin_moment_μB_per_formula_unit": 0.0, "largest_atomic_spin_moment_μB": 1.2}, "structure": {"cell": {"a": 3.903, "c": 18.812}, "sites": [["Ni", "3a", 0, 0, 0], ["I", "6c", 0, 0, 0.2535]], "relaxed_in": "PBE+D3", "starting_structure": "a calculated one from the Materials Project", "before_relaxation": {"space_group": "R-3m", "cell": {"a": 3.955, "c": 21.024}, "sites": [["Ni", "3a", 0, 0, 0], ["I", "6c", 0, 0, 0.2605]]}}, "notes_on_the_results": {"notes": ["Relaxed NiI₂: space group R-3m, 3 atoms in the primitive cell, 27.57 Å³ per atom, 6.27 g/cm³", "Neighbours: Ni has 6 I at 2.71 Å [NiI₆ octahedron]. I has 3 Ni at 2.71 Å. The shortest Ni–Ni distance is 3.90 Å.", "The strongest bonds, judged by their lengths, form layers, and the shortest contact between those is I–I at 3.97 Å.", "Formation energy: −0.127 eV per atom, from ferromagnetic fcc Ni (space group Fm-3m) and solid I₂ (space group Cmce).", "Magnetism: antiferromagnetic, with no net moment. Spins are parallel out to 3.90 Å, and opposed in all of the Ni–Ni pairs at 6.66 Å and in none at 6.76 Å. The spins form alternating (001) layers, 6.3 Å apart. The moments within atomic spheres, whose radii are about 0.4 of each atom's shortest bond and so grow with it, are Ni ±1.20, I ±0.20 μB.", "This is the lowest state found from 11 collinear starts. On the structure relaxed from parallel spins, rougher runs with fewer k-points give the states these energies in meV per Ni, by the share of Ni–Ni pairs that are opposed: this order (none at 3.90 Å, none at 6.76 Å and all at 6.84 Å), −32; 2/3 at 3.90 Å, 1/3 at 6.76 Å and 1/3 at 6.84 Å, −25; 2/3 at 3.90 Å, 1/3 at 6.76 Å and 2/3 at 6.84 Å, −12.3; parallel, 0. With each relaxed and with the full k-points, this state lies 39 meV per Ni below parallel spins. The list leaves out further states, from +0.1 up. In the list, the state at 0 is a metal.", "By our own fit to the orders' energies, the couplings compete. So a non-collinear order, which this search leaves out, is likely to be lower.", "Band gap (PBE+D3): 0.27 eV, indirect. The least direct gap is 0.59 eV. That is in the zone of the magnetic cell, which is twice as large as the crystal's primitive cell and folds its bands. Spin–orbit coupling, which is left out, may narrow or close this gap. In our tests on 207 iodides, pooled over methods from PBE and r²SCAN to hybrids and G₀W₀, it took 0.2 eV off the gap in the median, and up to 0.5."]}, "run_times": {"this_calculation": ["PBE+D3 single point, 14 runs: from 3 s (3 atoms, 256 k-points, light settings) to 50 s (12 atoms, 64 k-points, spin-polarised, light settings) on 4 vCPUs, summing to 2.7 min.", "PBE+D3 relaxation, 4 runs (spin-polarised): from 23 s (6 atoms, 128 k-points, 9 steps) to 52 s (3 atoms, 242 k-points, 10 steps) on 4 vCPUs, summing to 2.2 min.", "PBE+D3 relaxation (3 atoms, 2,916 k-points, spin-polarised, 3 steps): 21 s on 16 vCPUs (AMD EPYC).", "PBE+D3 single point with band energies, 3 runs (6 atoms, 256 k-points, spin-polarised): from 10 s (bands at 29 k-points) to 15 s (bands at 89 k-points) on 4 vCPUs (AMD EPYC), summing to 36 s.", "s-dftd3, D3 dispersion energies at several volumes (3 atoms): 1 s on 4 vCPUs (Intel Xeon).", "Together these used 28 vCPU-minutes."]}}